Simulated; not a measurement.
{"formula": "Sr2Y2Sn2S", "space_group": "I4/mmm", "property": "electric field gradients and quadrupole couplings", "method": {"name": "r²SCAN", "program": "dft", "known_error": "In our tests on 74 crystals, 83 quadrupole couplings of various elements lay typically 10% from the measured ones, and within 25% four times in five, though small ones can be far off."}, "notes": ["The gradients are for atoms at rest. Vzz is the tensor's principal value of largest size. A coupling is the size of eQVzz/h, for the isotope's tabulated quadrupole moment Q (Stone, IAEA, INDC(NDS)-0833, 2021).", "Spin–orbit coupling is left out, which can move the gradients at and beside Sn. In our tests it moved some heavy elements' by next to nothing, and Bi's in Bi₂Se₃ by over half."], "caution": "Some of these results are doubtful; see the notes after them.", "structure": {"cell": {"a": 5.158, "c": 17.227}, "sites": [["Sr", "4e", 0, 0, 0.1766], ["Y", "4c", 0, 0.5, 0], ["Sn", "4e", 0, 0, 0.3769], ["S", "2a", 0, 0, 0]], "relaxed_in": "r²SCAN", "starting_structure": "a calculated one from the Alexandria database"}, "values": {"sites": {"Sr": {"Vzz_1e21_V_per_m2": -4.01, "asymmetry": 0.0, "isotope": "87Sr", "quadrupole_coupling_size_MHz": 29.6, "highest_NQR_line_MHz": 4.93}, "Y": {"Vzz_1e21_V_per_m2": -8.68, "asymmetry": 0.62}, "Sn": {"Vzz_1e21_V_per_m2": -6.13, "asymmetry": 0.0}, "S": {"Vzz_1e21_V_per_m2": 2.8, "asymmetry": 0.0, "Vzz_axis": "along c", "isotope": "33S", "quadrupole_coupling_size_MHz": 4.7, "highest_NQR_line_MHz": 2.35}}}, "ground_state": {"method": "r²SCAN", "program": "dft", "energy_above_hull_meV_per_atom": 87, "magnetic_order": "none"}, "notes_on_the_results": {"notes": ["By Löwdin's projections, S's p orbital along the axis of Vzz holds 1.56 electrons, and the two across it 1.55 each on average. These counts move charge from anions to cations, so they compare only between sites with like neighbours, and to about 0.03 electron. In our tests an imbalance of under 0.2 electron followed the gradient poorly.", "At Sr, Y and Sn, a coarser mesh of k-points may change the gradient by up to a quarter, or by 0.04 × 10²¹ V/m² where it is small."]}, "run_times": {"this_property": ["r²SCAN single point with electric field gradients (7 atoms, 1,728 k-points): 12 s on 16 vCPUs (AMD EPYC).", "r²SCAN single point with electric field gradients (7 atoms, 800 k-points): 19 s on 4 vCPUs (Intel Xeon).", "r²SCAN single point (7 atoms, 392 k-points): 15 s on 4 vCPUs (AMD EPYC).", "Together these used 5.5 vCPU-minutes."]}}